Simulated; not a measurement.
{"formula": "ScPd2Au8", "space_group": "C2/m", "property": "relaxed structure and formation energy", "method": {"name": "r²SCAN", "program": "our DFT code", "known_error": "On alloys and other crystals with few anions or none in our tests, it missed measured formation enthalpies by 0.05 eV per atom and volumes by 1.5% on average. Its competing phases and elements may have used any of our builds. Put on one zero, their energies agreed within 0.13 meV per atom in nine of ten, but about one magnetic run in fifty ended in another state."}, "notes": ["A learned potential took the relaxation's first steps, and DFT finished it. No distortion of lower symmetry was looked for, except any that an order of spins or orbitals brings, so the crystal may be unstable against one.", "The values with spin–orbit coupling rest on a further run, with no atom moved. All the others leave it out. In our tests on six compounds, our DFT code and VASP differed by 0.01 eV per atom on average in the coupling's effect on the formation energy.", "The hull is built from a list of measured and predicted phases of these elements, in the same method. Most of those were relaxed by a learned potential and then loosely by DFT, which in a few left the potential's cell as it was.", "In our tests the cohesive energies of 22 transition metals missed by 0.4 eV per atom on average, and a compound carries its elements' errors in proportion.", "The states at the Fermi level are averaged over about 0.1 eV.", "A label such as Au1 counts that element's sites, in the structure's order.", "The formation energy is relative to hcp Sc (ferromagnetic in r²SCAN, unlike the real metal; the moments lower that metal by about 40 meV per Sc atom), fcc Pd (ferromagnetic in r²SCAN, unlike the real metal; the moments lower that metal by about 10 meV per Pd atom) and fcc Au.", "Our list of phases has no other structure of this formula, so none was compared."], "structure": {"cell": {"a": 14.797, "b": 4.068, "c": 6.474, "beta": 104.8}, "sites": [["Sc", "2a", 0, 0, 0], ["Pd", "4i", 0.2752, 0, 0.3674], ["Au", "4i", 0.094, 0, 0.45], ["Au", "4i", 0.1819, 0, 0.9119], ["Au", "4i", 0.362, 0, 0.8143], ["Au", "4i", 0.4532, 0, 0.2714]], "relaxed_in": "r²SCAN", "before_relaxation": {"source": "a calculated one from the Alexandria database", "space_group": "C2/m", "cell": {"a": 14.897, "b": 4.111, "c": 6.537, "beta": 104.84}, "sites": [["Sc", "2a", 0, 0, 0], ["Pd", "4i", 0.275, 0, 0.3675], ["Au", "4i", 0.0939, 0, 0.4506], ["Au", "4i", 0.182, 0, 0.9113], ["Au", "4i", 0.3622, 0, 0.8145], ["Au", "4i", 0.4531, 0, 0.2708]]}}, "values": {"formation_energy_eV_per_atom": -0.309, "energy_above_hull_meV_per_atom": 23, "cohesive_energy_eV_per_atom": 3.91, "band_gap_eV": 0.0, "states_at_fermi_level_per_eV_per_atom": 0.39, "unenhanced_sommerfeld_coefficient_mJ_per_K2_per_mol_of_atoms": 0.92, "density_g_per_cm3": 16.16, "volume_Å3_per_atom": 17.13, "magnetic_order": "none", "formation_energy_with_spin_orbit_eV_per_atom": -0.319, "band_gap_with_spin_orbit_eV": 0.0, "states_at_fermi_level_with_spin_orbit_per_eV_per_atom": 0.39, "dimensions_of_bonding": 3, "is_polar": false, "nearest_neighbours_Å": {"Au–Au": 2.84, "Pd–Au": 2.85, "Sc–Au": 2.89}, "neighbours": {"Sc": "12 Au (8 at 2.89 and 4 at 2.92 Å) [cuboctahedron]", "Pd": "10 Au at 2.85 to 2.92 Å and 2 Pd at 2.88 Å [cuboctahedron]", "Au1": "8 Au at 2.84 to 3.01 Å, 3 Pd (2 at 2.85 and 1 at 2.87 Å) and 1 Sc at 2.89 Å [cuboctahedron]", "Au2": "8 Au (4 at 2.88, 3 at 2.89 and 1 at 2.94 Å), 1 Sc at 2.89 Å and 3 Pd (2 at 2.90 and 1 at 2.92 Å) [cuboctahedron]", "Au3": "7 Au at 2.84 to 2.93 Å, 3 Pd (1 at 2.85 and 2 at 2.90 Å) and 2 Sc at 2.92 Å [cuboctahedron]", "Au4": "1 Pd at 2.86 Å, 2 Sc at 2.89 Å and 9 Au (2 at 2.89, 3 at 2.92 and 4 at 2.93 Å) [cuboctahedron]"}, "lowest_mixture_of_other_formulas": [{"formula": "ScPd2Au5", "space_group": "Pbam", "share_of_atoms": 0.485, "formation_energy_eV_per_atom": -0.454, "structure_is_by_analogy": true}, {"formula": "PdAu5", "space_group": "Cmmm", "share_of_atoms": 0.364, "formation_energy_eV_per_atom": -0.064, "structure_is_from": "Alexandria"}, {"formula": "ScAu4", "space_group": "I4/m", "share_of_atoms": 0.151, "formation_energy_eV_per_atom": -0.582, "structure_is_from": "the Materials Project"}], "energy_above_that_mixture_meV_per_atom": 23}, "notes_on_the_results": {"notes": ["No lower state came from starting with parallel or opposed spins."]}, "run_times": {"relaxation_and_ground_state": ["The learned potential PET-MAD, first guess at the structure, which DFT may not use (11 atoms): 12 s on 4 vCPUs (AMD EPYC).", "Our DFT code, r²SCAN single point, 3 runs (11 atoms): from 14 s (200 k-points, light settings) to 17 s (60 k-points, spin-polarised) on 4 vCPUs (AMD EPYC), summing to 47 s.", "Our DFT code, r²SCAN single point, 9 runs: from 9 s (11 atoms, 200 k-points, spin-polarised, light settings) to 29 s (22 atoms, 96 k-points, spin-polarised, light settings) on 16 vCPUs (AMD EPYC), summing to 2.8 min.", "Our DFT code, r²SCAN relaxation, 2 runs (11 atoms): 18 s (225 k-points, 5 steps) and 21 s (540 k-points, 4 steps) on 16 vCPUs (AMD EPYC).", "Our DFT code, r²SCAN single point with band energies (11 atoms, 240 k-points, bands at 366 k-points): 17 s on 16 vCPUs (AMD EPYC).", "Our DFT code, r²SCAN single point with density of states (11 atoms, 135 k-points, 1,080-point k-mesh for the density of states): 14 s on 16 vCPUs (AMD EPYC).", "Our DFT code, r²SCAN+SOC single point with density of states (11 atoms, 135 k-points, 1,080-point k-mesh for the density of states): 56 s on 16 vCPUs (AMD EPYC).", "Together these used 82 vCPU-minutes."]}}